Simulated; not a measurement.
{"formula": "C14H10N6O4Zn", "space_group": "Cc", "property": "spin–orbit splittings at the band edges", "method": {"name": "r²SCAN with spin–orbit coupling", "program": "dft", "known_error": "In our tests on 11 semiconductors with no atom heavier than tellurium, r²SCAN's split-off energies were typically 5% under the measured ones (in Carrier and Wei, arXiv:cond-mat/0403409), while its gaps are usually too narrow, and its spin splittings have had only one test against measurement (Sakano et al., arXiv:1205.3005)."}, "notes": ["The bands, and so the gap, were made self-consistent with spin–orbit coupling, with no atom moved.", "Coordinates of k are in the reciprocal axes of the conventional cell.", "The remaining notes are on the crystal's structure and ground state.", "The gap in r²SCAN+rVV10 is typically 20 to 30% too narrow, by our tests."], "structure": {"cell": {"a": 14.272, "b": 12.261, "c": 9.105, "beta": 108.39}, "sites": [["Zn", "4a", 0.0001, 0.1264, 0.0019], ["C", "4a", 0.0033, 0.3973, 0.1911], ["C", "4a", 0.0413, 0.0408, 0.3085], ["C", "4a", 0.0851, 0.2485, 0.6831], ["C", "4a", 0.1258, 0.3015, 0.5843], ["C", "4a", 0.1334, 0.2615, 0.8417], ["C", "4a", 0.2112, 0.3667, 0.6391], ["C", "4a", 0.2196, 0.3249, 0.8956], ["C", "4a", 0.26, 0.3797, 0.7952], ["C", "4a", 0.3184, 0.0126, 0.0885], ["C", "4a", 0.3298, 0.0911, 0.5327], ["C", "4a", 0.4012, 0.056, 0.1959], ["C", "4a", 0.4199, 0.1479, 0.5828], ["C", "4a", 0.4483, 0.4806, 0.2059], ["C", "4a", 0.4919, 0.0007, 0.7468], ["O", "4a", 0.0756, 0.0128, 0.4466], ["O", "4a", 0.0754, 0.1144, 0.2424], ["O", "4a", 0.4111, 0.4883, 0.5696], ["O", "4a", 0.4166, 0.403, 0.2681], ["N", "4a", 0.1126, 0.2233, 0.9697], ["N", "4a", 0.1799, 0.2578, 0.0943], ["N", "4a", 0.2443, 0.3185, 0.0527], ["N", "4a", 0.2689, 0.1593, 0.4273], ["N", "4a", 0.3151, 0.2504, 0.4124], ["N", "4a", 0.4058, 0.2452, 0.5052], ["H", "4a", 0.0186, 0.2006, 0.6398], ["H", "4a", 0.0542, 0.4624, 0.8315], ["H", "4a", 0.0731, 0.3543, 0.2269], ["H", "4a", 0.0906, 0.2931, 0.4608], ["H", "4a", 0.1964, 0.1481, 0.3586], ["H", "4a", 0.2401, 0.4069, 0.5563], ["H", "4a", 0.2483, 0.0549, 0.0505], ["H", "4a", 0.3046, 0.3505, 0.1377], ["H", "4a", 0.3245, 0.4308, 0.8394], ["H", "4a", 0.3969, 0.1367, 0.2421]], "relaxed_in": "r²SCAN+rVV10", "starting_structure": "a measured one from the Crystallography Open Database"}, "values": {"r²SCAN_gap_without_the_coupling_eV": 3.62, "r²SCAN_gap_with_the_coupling_eV": 3.62, "valence_top_at": "zone-boundary point k = (1, 0, 0)", "conduction_bottom_at": "zone-boundary point k = (0.5, 0.5, 0)", "valence_spin_splitting_meV": 0, "valence_spin_splitting_coefficient_α_eV_Å": "under 0.05", "conduction_spin_splitting_meV": 0, "conduction_spin_splitting_coefficient_α_eV_Å": "under 0.05"}, "ground_state": {"method": "r²SCAN+rVV10", "program": "dft", "energy_above_hull_meV_per_atom": 236, "magnetic_order": "none"}, "notes_on_the_results": {"notes": ["Without the coupling, neither edge is a threefold level that lies clear of the other bands, so no split-off energy is given.", "Spins at the valence edge: the band's two branches lie within 1 meV of each other. Near the zone-boundary point k = (1, 0, 0) they have no splitting that is linear in k, or one with a coefficient under 0.05 eV Å. The fit gives about 0.012, which is too small to be resolved here.", "Spins at the conduction edge: the band's two branches lie within 1 meV of each other. Near the zone-boundary point k = (0.5, 0.5, 0) they have no splitting that is linear in k, or one with a coefficient under 0.05 eV Å."]}, "run_times": {"this_property": ["r²SCAN single point, 2 runs (70 atoms): 11 s (12 k-points) and 31 s (48 k-points) on 16 vCPUs (AMD EPYC).", "r²SCAN single point with band energies, 2 runs (70 atoms, 12 k-points): 67 s (bands at 58 k-points) and 67 s (bands at 60 k-points) on 16 vCPUs (AMD EPYC).", "r²SCAN+SOC single point with band energies (70 atoms, 12 k-points, with a search for the band edges over many further k-points): 2.8 min on 16 vCPUs (AMD EPYC).", "Together these used 91 vCPU-minutes."]}}